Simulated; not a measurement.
{"formula": "K2Sn2S5", "space_group": "C2/c", "property": "large polarons", "method": {"name": "r²SCAN+rVV10, by Fröhlich's model and Feynman's solution of it, from the band masses, the Born charges and the vibrations at Γ, with the response to a field in r²SCAN", "program": "dft", "known_error": "In our tests on six simple semiconductors and halides, the electrons' coupling lay within 20% of the value that follows from measurements in five (listed by Devreese, arXiv:cond-mat/0004497) and was half of it in CuCl (whose measured phonon we took from memory), and holes, edges of d or f bands and compounds of Pb, Bi or Po weren't tested."}, "notes": ["Spin–orbit coupling is left out. Where an edge is made of the levels of Sn, other than s levels, it can change that carrier's mass severalfold, and the other values change with the mass.", "Masses are in electron masses, at the polar phonons' energy from each band edge, and α is the Fröhlich coupling. The model leaves out short-range forces, which can trap a carrier whatever its α.", "Here k is in the reciprocal vectors of the cell that is given.", "The remaining notes are on the crystal's structure and ground state.", "The gap in r²SCAN+rVV10 is typically 20 to 30% too narrow, by our tests."], "structure": {"cell": {"a": 11.04, "b": 7.705, "c": 11.628, "beta": 108.19}, "sites": [["K", "8f", 0.2219, 0.1653, 0.3177], ["Sn", "8f", 0.0934, 0.3419, 0.9416], ["S", "4e", 0, 0.8236, 0.25], ["S", "8f", 0.02, 0.3677, 0.1191], ["S", "8f", 0.1965, 0.0476, 0.0396]], "relaxed_in": "r²SCAN+rVV10", "starting_structure": "a calculated one from the Materials Project"}, "values": {"electron_frohlich_coupling": 1.66, "electron_polaron_binding_meV": 49, "electron_polaron_mass_m_e": 0.74, "hole_frohlich_coupling": 3.03, "hole_polaron_binding_meV": 91, "hole_polaron_mass_m_e": 3.0, "mean_longitudinal_polar_phonon_meV": 29}, "ground_state": {"method": "r²SCAN+rVV10", "program": "dft", "energy_above_hull_meV_per_atom": 0, "magnetic_order": "none"}, "notes_on_the_results": {"notes": ["ε∞ is 5.12 and ε₀ is 10.3, and 1/ε∞ − 1/ε₀, as a mean over directions, is 0.0983. The longitudinal polar modes that screen most lie between 12 and 44 meV. One mean stands for them only roughly.", "Electrons, at Γ: the conductivity mass is 0.52, and α uses ⟨√m⟩² = 0.53, over 2 bands. Summed over the polar modes, α is 1.66, and with a mean phonon of 29 meV the length √(ħ/2mω) is 15.8 Å. The polaron is bound by 48.6 meV, and its mass is 0.74. With the band's anisotropy, the coupling adds to the polaron's mass, to first order, as α = 1.95 would in a round band. The bands' mixing, which is left out, would make the polaron heavier. By direction and band, the masses run from about 0.24 to 2.1 or more, so one mass stands for them only roughly.", "Holes, at the zone-boundary point k = (1, 0, 0): the conductivity mass is 1.3, and α uses ⟨√m⟩² = 1.7. Summed over the polar modes, α is 3.03, and with a mean phonon of 29 meV the length √(ħ/2mω) is 8.7 Å. The polaron is bound by 90.6 meV, and its mass is 3.0. With the band's anisotropy, the coupling adds to the polaron's mass, to first order, as α = 3.93 would in a round band. By direction and band, the masses run from about 0.54 to 4.7 or more, so one mass stands for them only roughly.", "Each band within 0.12 eV of an edge is calculated out to 0.4 Å⁻¹ from it, and interpolated smoothly between the calculated directions. The conductivity mass is from the carriers' mean squared speed in those bands, by Boltzmann's weights. Their kT is set to two fifths of the phonons' energy, so that a parabolic band's current would be carried at that energy.", "For the coupling and the range of masses, a band is taken as a parabola in each direction, which understates α and the polaron's mass where it flattens further out. Where it doesn't reach the phonons' energy, the parabola is fitted where it comes nearest to that, and is rough. In the coupling, a split-off band counts by its Boltzmann factor at 300 K, or is left out if it's over 0.04 eV away and flat in some direction. A polaron's mass is the conductivity mass times the factor that Feynman's whole solution gives for the ellipsoid that best fits its band."]}, "run_times": {"this_property": ["r²SCAN+rVV10 finite-difference Γ-point phonons with their ground state (18 atoms, 36 k-points): 1.8 min on 16 vCPUs (AMD EPYC).", "r²SCAN DFPT permittivity and Born charges with their ground state (18 atoms, 36 k-points, further k-points of its own for the field's response): 25 s on 16 vCPUs (AMD EPYC).", "r²SCAN+rVV10 single point with band energies, 2 runs (18 atoms, 24 k-points, bands at 105 k-points): 9 s each on 16 vCPUs (AMD EPYC).", "Together these used 40 vCPU-minutes."]}}